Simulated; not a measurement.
{"formula": "ZnGa2Br8", "space_group": "C2/m", "property": "relaxed structure and formation energy", "method": {"name": "r²SCAN+rVV10", "program": "dft", "known_error": "On crystals of molecules or chains in our tests, it missed measured formation enthalpies by 0.07 eV per atom and volumes by 3% on average. Its competing phases and elements may have used any of our builds. Put on one zero, their energies agreed within 0.13 meV per atom in nine of ten, but about one magnetic run in fifty ended in another state."}, "notes": ["The hull is built from a list of measured and predicted phases of these elements, in the same method. Most of those were relaxed by a learned potential and then loosely by DFT, which in a few left the potential's cell as it was.", "A label such as Br1 counts that element's sites, in the structure's order.", "The formation energy is relative to hcp Zn, α-Ga and solid Br₂.", "Our list of phases has no other structure of this formula, so none was compared.", "The gap of a halide in r²SCAN+rVV10 is typically 25 to 35% too narrow, by our tests."], "caution": "Some of these results are doubtful; see the notes after them.", "structure": {"cell": {"a": 13.263, "b": 7.972, "c": 6.25, "beta": 91.63}, "sites": [["Zn", "2a", 0, 0, 0], ["Ga", "4i", 0.1764, 0, 0.6178], ["Br", "4i", 0.1734, 0, 0.2433], ["Br", "4i", 0.3417, 0, 0.7313], ["Br", "8j", 0.0821, 0.2248, 0.7628]], "relaxed_in": "r²SCAN+rVV10", "before_relaxation": {"source": "a calculated one from the Alexandria database", "space_group": "C2/m", "cell": {"a": 11.877, "b": 10.832, "c": 6.412, "beta": 92.75}, "sites": [["Zn", "2a", 0, 0, 0], ["Ga", "4i", 0.2071, 0, 0.64], ["Br", "4i", 0.1979, 0, 0.2709], ["Br", "4i", 0.3936, 0, 0.7565], ["Br", "8j", 0.0991, 0.1668, 0.7812]]}}, "values": {"formation_energy_eV_per_atom": -0.927, "energy_above_hull_meV_per_atom": 11, "cohesive_energy_eV_per_atom": 2.71, "band_gap_eV": 3.4, "gap_is_direct": false, "least_direct_gap_eV": 3.44, "density_g_per_cm3": 4.24, "volume_Å3_per_atom": 30.03, "magnetic_order": "none", "dimensions_of_bonding": 1, "is_polar": false, "nearest_neighbours_Å": {"Ga–Br": 2.28, "Zn–Br": 2.59}, "neighbours": {"Zn": "6 Br (4 at 2.59 and 2 at 2.72 Å) [ZnBr₆ octahedron]", "Ga": "4 Br (1 at 2.28, 1 at 2.34 and 2 at 2.38 Å) [GaBr₄ tetrahedron, angles 98 to 113°]", "Br1": "1 Ga at 2.34 Å and 1 Zn at 2.72 Å (Ga–Br–Zn 123°)", "Br2": "1 Ga at 2.28 Å", "Br3": "1 Ga at 2.38 Å and 1 Zn at 2.59 Å (Ga–Br–Zn 86°)"}, "shortest_distances_of_other_pairs_Å": {"Zn–Ga": 3.39}, "lowest_mixture_of_other_formulas": [{"formula": "GaBr3", "space_group": "P2_1/c", "share_of_atoms": 0.727, "formation_energy_eV_per_atom": -0.912, "structure_is_from": "the Materials Project"}, {"formula": "ZnBr2", "space_group": "I4_1/acd", "share_of_atoms": 0.273, "formation_energy_eV_per_atom": -1.011, "structure_is_from": "the Materials Project"}], "energy_above_that_mixture_meV_per_atom": 11}, "notes_on_the_results": {"notes": ["DFT reaches this structure both by itself and after a learned potential has taken the relaxation's first steps. No distortion of lower symmetry was looked for, except any that an order of spins or orbitals brings, so the crystal may be unstable against one.", "The crystal's relaxation moved far from the starting structure.", "Through its 6 Br, Zn shares edges with 2 Ga, and corners with 2 Ga. Through its 4 Br, Ga shares an edge with 1 Zn, and a corner with 1 Zn.", "The strongest bonds, judged by their lengths, form chains, and the shortest contact between those is Br–Br at 3.87 Å.", "No moments survive from a start with parallel spins.", "The band gap is indirect, from a point near k = (0.33, 0, 0.12) to Γ. At their nearest, the two edges' k-points lie 0.20 Å⁻¹ apart. The least direct gap lies at Γ. Here k is in the reciprocal axes of the conventional cell."]}, "run_times": {"relaxation_and_ground_state": ["The learned potential PET-MAD, first guess at the structure, which DFT may not use (11 atoms): 11 s on 4 vCPUs (AMD EPYC).", "r²SCAN+rVV10 single point, 2 runs (11 atoms, spin-polarised): 12 s (30 k-points) and 12 s (24 k-points) on 4 vCPUs (Intel Xeon).", "r²SCAN+rVV10 relaxation, 4 runs (11 atoms): from 5 s (30 k-points, 2 steps) to 17 s (30 k-points, 11 steps) on 16 vCPUs (Intel Xeon), summing to 40 s.", "r²SCAN+rVV10 relaxation (11 atoms, 16 k-points, 10 steps): 35 s on 4 vCPUs (Intel Xeon).", "r²SCAN+rVV10 single point with band energies, 2 runs (11 atoms, 30 k-points): 9 s (bands at 68 k-points) and 9 s (bands at 39 k-points) on 16 vCPUs (Intel Xeon).", "Together these used 20 vCPU-minutes."]}}